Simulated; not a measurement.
{"subject": "A step of wet etching: the Si–N bond of Si(NHSiH₃)₂F–NHSiH₃, attacked in water by NH₃, with 3 further water molecules", "context": "The cluster is a free molecule that stands for one site of silicon nitride, with no lattice to hold it. The etchant is met in ammonia and the SC-1 clean. Clusters and etchants are crossed systematically, so this needn't be a workable etch, and one step's rate isn't a film's etch rate.", "cluster_smiles": "F[Si:1](N[SiH3])(N[SiH3])[NH:2][SiH3]", "etchant_smiles": "[NH3:3]", "numbered_atoms": "1 is the centre, 2 leaves it, and 3 or an atom like it attacks. Protons on N, O, S and halogens are free to move, so the names are of the starting forms.", "total_charge": 0, "method": {"search": "A learned potential (OrbMol-v2), with a correction for the solvent that we fitted to DFT, searched at random for the complexes, intermediates and saddles, with protons passing directly or by way of the other molecules. It kept only paths on which the named etchant breaks the named bond, though a water may bind the centre too, and which leave the cluster's other bonds whole. So an attack by another of the molecules, on another bond or on a capping group may be faster. Most of that search ran on a quicker network that we taught to copy the potential, which then refined the lowest. All structures are closed shells, so no path by way of radicals, or of the solid's own electrons and holes, was searched.", "structures_and_vibrations": "B3LYP-D4 in PySCF, in a C-PCM continuum of water with SMD's radii (but at least 2 Å for metals), then converged the lowest candidates, followed each saddle downhill to both its ends by relaxations in short steps, and gave the vibrations, by differences of its forces. Its basis is def2-SVP on H to F, and def2-TZVP on heavier atoms without the main groups' f functions, with diffuse functions on N, chalcogens and halogens. Every structure, vibration and energy here is from DFT or beyond. ", "energies": "Final energies are single points by PySCF, in the def2-TZVPD basis with density fitting, in SMD's continuum of water at 25 °C, with SMD18's radii for Br and I and at least 2 Å for each metal. Elements past Kr have def2's scalar-relativistic core potentials, and there is no other relativity, no spin–orbit coupling and no counterpoise correction. The second continuum is C-PCM, with 1.2 times the van der Waals radii (1.32 Å for H, and at least 2.4 Å for metals) and no surface tensions. The values in a vacuum are on the same structures. There most ions with two or more negative charges don't bind their last electrons, which only the basis holds in. CCSD(T) is a composite estimate of its basis limit in a vacuum, with ωB97M-V's solvation energy added: Hartree–Fock in quadruple zeta, MP2's correlation extrapolated from triple and quadruple zeta (both by PySCF), and Psi4's DLPNO-CCSD(T) less its local MP2 in triple zeta, with its normal cut-offs, but for a tight one on pairs and looser ones on triples. The bases are jun-cc-pV(n+d)Z for H, B to F and Al to Cl, cc-pwCVnZ for the d block, and aug-cc-pwCVnZ less its highest diffuse shell for the heavier p block, with core potentials from Cu on. The d block's outer cores and the heavier p block's d shells are correlated, and other cores are frozen. On 14 small reactions of ours, the local approximation was 0.014 eV (0.6% of their mean size) from canonical CCSD(T) on average, and at most 0.04 eV (3%), and bound every complex a little too weakly.", "charges_and_bond_orders": "Charges, Wiberg's bond orders (both in intrinsic atomic orbitals) and frontier levels are ωB97M-V's in SMD. Atoms are numbered by their lines in that point's own structure, and angles are in degrees.", "free_energies": "A free energy adds to each method's energy the zero-point and thermal terms of a rigid rotor and harmonic oscillator, with Grimme's free-rotor entropy for soft modes, at 1 mol/L. Each state is the lowest arrangement that was found for it, with no symmetry number or entropy of conformers, so values are for one bond. Changes of conformer and of hydrogen bonds, the moves of protons away from an intermediate's centre or within the reactants' and products' complexes, and a metal's uptake of water are all taken to be fast.", "barriers_and_rates": "The barrier is the largest rise in free energy along the path, from the separate reactants, their complex, or any intermediate that is reached before that rise's top. B3LYP-D4, with estimated thermal terms, judges which minima off the path are so reached. But where such a minimum seemed deep enough to raise the barrier, and its way in lay within about 30 kJ/mol of that top, ωB97M-V at 25 °C settles it for all methods. Every method's barrier is along the path that is lowest by ωB97M-V, which needn't be its own lowest. Rates are Eyring's, with no tunnelling or recrossing. The continuum is that of pure water at 25 °C at every temperature, which is a rough stand-in for a hot or concentrated bath, and its own entropy is counted in the energy. Bringing molecules together costs a gas's entropy here, so a barrier from the separate reactants probably grows too fast with temperature, by roughly 15 kJ/mol in 100 K, and these rates give no reliable activation energy."}, "known_errors": "These calculations missed their check against measurements, in every method. On 31 measured rates of molecules in water, ωB97M-V's barriers are 13 kJ/mol (17%) off on average, which is over a hundredfold in rate. It orders 49 of 53 clearly different pairs of molecules' rates rightly, but its differences are about as far off as the measured ones are large. Against 19 etch rates of Si, Ge and their compounds, each taken as one site's barrier, it's 27 kJ/mol (30%) off, and orders only 16 of 21 clear pairs rightly, so it doesn't predict selectivities. Its 22 activation energies are 30 kJ/mol (51%) too low on average. No molecule tested an oxidation, fluoride's attack on Si, or any bond of Si or Ge but Si–O, and nothing tested HfO₂, ZrO₂, a low-k film or any III–V compound but AlN. For Si–N bonds, ωB97M-V's barriers are 38 kJ/mol (40%) too low on average against six etch rates of silicon nitride, and they wrongly make it faster than silica in dilute HF. In our own tests, three new searches in place of the one, with an earlier and less thorough way of following them up, moved 102 barriers by 4 kJ/mol (6%) on average, 13 of them by over 10, and by at most 26. Converging and vibrating the structures again in a triple-zeta basis on every atom moved 21 smaller cases' barriers by 1.2 kJ/mol (1.4%) on average, and by at most 4. The forces leave out the grid's response. Adding it, on a finer grid, moved 34 structures' free energies by 0.3 kJ/mol on average (0.4% of a typical barrier), and by at most 3.", "separate_reactants": {"about": "The zero of every level is the cluster alone at 1 mol/L, and the etchant together with its waters at 1 mol/L, each in the continuum.", "cluster": {"centre": "Si2", "centre's_charge": 1.86, "centre's_neighbours": [{"atoms": "Si2–N7", "group": "NH(Si), which leaves", "length_ang": 1.703, "bond_order": 0.79, "charge": -1.2, "hydrogen_bonds_accepted": 0}, {"atoms": "Si2–F1", "group": "F", "length_ang": 1.627, "bond_order": 0.61, "charge": -0.59, "hydrogen_bonds_accepted": 0, "angle_from_the_leaving_atom": 109}, {"atoms": "Si2–N3", "group": "NH(Si)", "length_ang": 1.703, "bond_order": 0.79, "charge": -1.2, "hydrogen_bonds_accepted": 0, "angle_from_the_leaving_atom": 111}, {"atoms": "Si2–N5", "group": "NH(Si)", "length_ang": 1.704, "bond_order": 0.79, "charge": -1.2, "hydrogen_bonds_accepted": 0, "angle_from_the_leaving_atom": 110}], "highest_filled_eV": -10.02, "lowest_empty_eV": 0.86}, "etchant_with_its_waters": {"molecules": "NH₃ + 3 H₂O", "highest_filled_eV": -10.594, "imaginary_modes_counted_as_real_per_cm": ["14i"]}}, "mechanism": "associative: the centre takes a new group, and the bond breaks afterwards", "lowest_path_found": [{"point": "the reactants' complex", "molecules": "Si₄H₁₂N₃F + NH₃ + 3 H₂O", "free_energy_at_25_C_kJ_per_mol": {"ωB97M-V": 27.8, "PBE0-D3(BJ)": 26.1, "r²SCAN-D4": 25.4, "LC-ωPBE-D3(BJ)": 29.2, "ωB97M-V in C-PCM": 29.9}, "energy_without_thermal_terms_by_ωB97M-V_kJ_per_mol": -26.8, "centre": "Si2", "centre's_charge": 1.84, "centre's_neighbours": [{"atoms": "Si2–N7", "group": "NH(Si), which leaves", "length_ang": 1.702, "bond_order": 0.8, "charge": -1.19, "hydrogen_bonds_accepted": 0}, {"atoms": "Si2–F1", "group": "F", "length_ang": 1.639, "bond_order": 0.59, "charge": -0.57, "hydrogen_bonds_accepted": 1, "angle_from_the_leaving_atom": 108}, {"atoms": "Si2–N3", "group": "NH(Si)", "length_ang": 1.696, "bond_order": 0.8, "charge": -1.2, "hydrogen_bonds_accepted": 0, "angle_from_the_leaving_atom": 111}, {"atoms": "Si2–N5", "group": "NH(Si)", "length_ang": 1.703, "bond_order": 0.79, "charge": -1.2, "hydrogen_bonds_accepted": 0, "angle_from_the_leaving_atom": 111}]}, {"point": "saddle 1", "what": "Between the two ends of its descents, Si2–O10 forms and H32 moves from O10 to N9.", "unstable_mode_per_cm": "113i", "that_mode_mostly_changes": ["Si2–O10"], "free_energy_at_25_C_kJ_per_mol": {"ωB97M-V": 59.5, "PBE0-D3(BJ)": 64.5, "r²SCAN-D4": 57.4, "LC-ωPBE-D3(BJ)": 63.9, "ωB97M-V in C-PCM": 64.6}, "energy_without_thermal_terms_by_ωB97M-V_kJ_per_mol": -8.0, "centre": "Si2", "centre's_charge": 1.79, "centre's_neighbours": [{"atoms": "Si2–N7", "group": "NH(Si), which leaves", "length_ang": 1.734, "bond_order": 0.76, "charge": -1.16, "hydrogen_bonds_accepted": 1}, {"atoms": "Si2–F1", "group": "F", "length_ang": 1.69, "bond_order": 0.5, "charge": -0.61, "hydrogen_bonds_accepted": 0, "angle_from_the_leaving_atom": 93}, {"atoms": "Si2–N3", "group": "NH(Si)", "length_ang": 1.72, "bond_order": 0.76, "charge": -1.19, "hydrogen_bonds_accepted": 0, "angle_from_the_leaving_atom": 117}, {"atoms": "Si2–N5", "group": "NH(Si)", "length_ang": 1.713, "bond_order": 0.79, "charge": -1.17, "hydrogen_bonds_accepted": 0, "angle_from_the_leaving_atom": 124}, {"atoms": "Si2–O10", "group": "OH₂", "length_ang": 2.277, "bond_order": 0.21, "charge": -0.76, "hydrogen_bonds_accepted": 0, "angle_from_the_leaving_atom": 84}], "other_changing_bonds": [{"atoms": "O10–H32", "length_ang": 1.024, "bond_order": 0.67}]}, {"point": "intermediate 1", "what": "an adduct", "molecules": "Si₄H₁₃N₃OF⁻ + NH₄⁺ + 2 H₂O", "free_energy_at_25_C_kJ_per_mol": {"ωB97M-V": 24.1, "PBE0-D3(BJ)": 26.9, "r²SCAN-D4": 16.9, "LC-ωPBE-D3(BJ)": 24.1, "ωB97M-V in C-PCM": 29.5}, "energy_without_thermal_terms_by_ωB97M-V_kJ_per_mol": -58.1, "centre": "Si2", "centre's_charge": 1.76, "centre's_neighbours": [{"atoms": "Si2–N7", "group": "NH(Si), which leaves", "length_ang": 1.746, "bond_order": 0.74, "charge": -1.17, "hydrogen_bonds_accepted": 0}, {"atoms": "Si2–F1", "group": "F", "length_ang": 1.793, "bond_order": 0.39, "charge": -0.62, "hydrogen_bonds_accepted": 0, "angle_from_the_leaving_atom": 88}, {"atoms": "Si2–N3", "group": "NH(Si)", "length_ang": 1.773, "bond_order": 0.68, "charge": -1.16, "hydrogen_bonds_accepted": 1, "angle_from_the_leaving_atom": 120}, {"atoms": "Si2–N5", "group": "NH(Si)", "length_ang": 1.745, "bond_order": 0.73, "charge": -1.18, "hydrogen_bonds_accepted": 0, "angle_from_the_leaving_atom": 122}, {"atoms": "Si2–O10", "group": "OH", "length_ang": 1.792, "bond_order": 0.53, "charge": -0.85, "hydrogen_bonds_accepted": 2, "angle_from_the_leaving_atom": 94}]}, {"point": "saddle 2", "what": "Between the two ends of its descents, H21 moves from N9 to N7.", "unstable_mode_per_cm": "947i", "that_mode_mostly_changes": ["N7–H21", "N9–H21"], "free_energy_at_25_C_kJ_per_mol": {"ωB97M-V": 43.1, "PBE0-D3(BJ)": 40.2, "r²SCAN-D4": 27.8, "LC-ωPBE-D3(BJ)": 41.1, "ωB97M-V in C-PCM": 45.8}, "energy_without_thermal_terms_by_ωB97M-V_kJ_per_mol": -24.9, "centre": "Si2", "centre's_charge": 1.76, "centre's_neighbours": [{"atoms": "Si2–N7", "group": "NH(Si), which leaves", "length_ang": 1.884, "bond_order": 0.54, "charge": -1.09, "hydrogen_bonds_accepted": 1}, {"atoms": "Si2–F1", "group": "F", "length_ang": 1.785, "bond_order": 0.41, "charge": -0.63, "hydrogen_bonds_accepted": 0, "angle_from_the_leaving_atom": 179}, {"atoms": "Si2–N3", "group": "NH(Si)", "length_ang": 1.743, "bond_order": 0.74, "charge": -1.17, "hydrogen_bonds_accepted": 0, "angle_from_the_leaving_atom": 93}, {"atoms": "Si2–N5", "group": "NH(Si)", "length_ang": 1.744, "bond_order": 0.74, "charge": -1.18, "hydrogen_bonds_accepted": 0, "angle_from_the_leaving_atom": 93}, {"atoms": "Si2–O10", "group": "OH", "length_ang": 1.71, "bond_order": 0.64, "charge": -0.87, "hydrogen_bonds_accepted": 1, "angle_from_the_leaving_atom": 91}], "other_changing_bonds": [{"atoms": "N7–H21", "length_ang": 1.379, "bond_order": 0.36}, {"atoms": "N9–H21", "length_ang": 1.238, "bond_order": 0.5}]}, {"point": "intermediate 2", "what": "an adduct", "molecules": "Si₄H₁₄N₃OF + NH₃ + 2 H₂O", "free_energy_at_25_C_kJ_per_mol": {"ωB97M-V": 15.4, "PBE0-D3(BJ)": 19.8, "r²SCAN-D4": 9.4, "LC-ωPBE-D3(BJ)": 18.8, "ωB97M-V in C-PCM": 15.1}, "energy_without_thermal_terms_by_ωB97M-V_kJ_per_mol": -61.2, "note": "It's the same molecule as intermediate 4, but for its conformer and any protons away from the centre, with a like group named as the one that leaves. So no saddle need be crossed between them.", "centre": "Si2", "centre's_charge": 1.78, "centre's_neighbours": [{"atoms": "Si2–N7", "group": "NH₂(Si), which leaves", "length_ang": 2.025, "bond_order": 0.41, "charge": -0.94, "hydrogen_bonds_accepted": 0}, {"atoms": "Si2–F1", "group": "F", "length_ang": 1.732, "bond_order": 0.46, "charge": -0.62, "hydrogen_bonds_accepted": 0, "angle_from_the_leaving_atom": 179}, {"atoms": "Si2–N3", "group": "NH(Si)", "length_ang": 1.735, "bond_order": 0.75, "charge": -1.18, "hydrogen_bonds_accepted": 0, "angle_from_the_leaving_atom": 90}, {"atoms": "Si2–N5", "group": "NH(Si)", "length_ang": 1.737, "bond_order": 0.75, "charge": -1.18, "hydrogen_bonds_accepted": 0, "angle_from_the_leaving_atom": 90}, {"atoms": "Si2–O10", "group": "OH", "length_ang": 1.673, "bond_order": 0.69, "charge": -0.9, "hydrogen_bonds_accepted": 1, "angle_from_the_leaving_atom": 85}]}, {"point": "saddle 3", "what": "Between the two ends of its descents, Si2–N9 forms.", "unstable_mode_per_cm": "88i", "that_mode_mostly_changes": ["Si2–N9"], "free_energy_at_25_C_kJ_per_mol": {"ωB97M-V": 74.6, "PBE0-D3(BJ)": 83.9, "r²SCAN-D4": 76.2, "LC-ωPBE-D3(BJ)": 78.9, "ωB97M-V in C-PCM": 79.2}, "energy_without_thermal_terms_by_ωB97M-V_kJ_per_mol": -2.1, "centre": "Si2", "centre's_charge": 1.78, "centre's_neighbours": [{"atoms": "Si2–N7", "group": "NH₂(Si), which leaves", "length_ang": 1.995, "bond_order": 0.42, "charge": -0.92, "hydrogen_bonds_accepted": 0}, {"atoms": "Si2–F1", "group": "F", "length_ang": 1.721, "bond_order": 0.49, "charge": -0.62, "hydrogen_bonds_accepted": 0, "angle_from_the_leaving_atom": 162}, {"atoms": "Si2–N3", "group": "NH(Si)", "length_ang": 1.76, "bond_order": 0.71, "charge": -1.16, "hydrogen_bonds_accepted": 0, "angle_from_the_leaving_atom": 90}, {"atoms": "Si2–N5", "group": "NH(Si)", "length_ang": 1.752, "bond_order": 0.69, "charge": -1.19, "hydrogen_bonds_accepted": 0, "angle_from_the_leaving_atom": 96}, {"atoms": "Si2–N9", "group": "NH₃", "length_ang": 2.817, "bond_order": 0.11, "charge": -0.83, "hydrogen_bonds_accepted": 0, "angle_from_the_leaving_atom": 79}, {"atoms": "Si2–O10", "group": "OH", "length_ang": 1.716, "bond_order": 0.64, "charge": -0.87, "hydrogen_bonds_accepted": 1, "angle_from_the_leaving_atom": 84}]}, {"point": "intermediate 3", "what": "an adduct", "molecules": "Si₄H₁₇N₄OF + 2 H₂O", "free_energy_at_25_C_kJ_per_mol": {"ωB97M-V": 52.1, "PBE0-D3(BJ)": 57.1, "r²SCAN-D4": 51.5, "LC-ωPBE-D3(BJ)": 47.9, "ωB97M-V in C-PCM": 62.4}, "energy_without_thermal_terms_by_ωB97M-V_kJ_per_mol": -30.9, "note": "It's the same molecule as intermediate 5, but for its conformer and any protons away from the centre, with a like group named as the one that leaves. So no saddle need be crossed between them.", "centre": "Si2", "centre's_charge": 1.74, "centre's_neighbours": [{"atoms": "Si2–N7", "group": "NH₂(Si), which leaves", "length_ang": 2.025, "bond_order": 0.4, "charge": -0.92, "hydrogen_bonds_accepted": 0}, {"atoms": "Si2–F1", "group": "F", "length_ang": 1.743, "bond_order": 0.46, "charge": -0.64, "hydrogen_bonds_accepted": 0, "angle_from_the_leaving_atom": 86}, {"atoms": "Si2–N3", "group": "NH(Si)", "length_ang": 1.796, "bond_order": 0.64, "charge": -1.18, "hydrogen_bonds_accepted": 0, "angle_from_the_leaving_atom": 93}, {"atoms": "Si2–N5", "group": "NH(Si)", "length_ang": 1.799, "bond_order": 0.65, "charge": -1.18, "hydrogen_bonds_accepted": 0, "angle_from_the_leaving_atom": 91}, {"atoms": "Si2–N9", "group": "NH₃", "length_ang": 1.988, "bond_order": 0.43, "charge": -0.74, "hydrogen_bonds_accepted": 0, "angle_from_the_leaving_atom": 172}, {"atoms": "Si2–O10", "group": "OH", "length_ang": 1.785, "bond_order": 0.54, "charge": -0.85, "hydrogen_bonds_accepted": 2, "angle_from_the_leaving_atom": 88}]}, {"point": "saddle 4", "what": "Between the two ends of its descents, Si2–N7 breaks.", "unstable_mode_per_cm": "108i", "that_mode_mostly_changes": ["Si2–N7"], "free_energy_at_25_C_kJ_per_mol": {"ωB97M-V": 63.9, "PBE0-D3(BJ)": 73.3, "r²SCAN-D4": 63.3, "LC-ωPBE-D3(BJ)": 65.6, "ωB97M-V in C-PCM": 74.4}, "energy_without_thermal_terms_by_ωB97M-V_kJ_per_mol": -16.4, "centre": "Si2", "centre's_charge": 1.77, "centre's_neighbours": [{"atoms": "Si2–N7", "group": "NH₂(Si), which leaves", "length_ang": 2.628, "bond_order": 0.13, "charge": -0.98, "hydrogen_bonds_accepted": 0}, {"atoms": "Si2–F1", "group": "F", "length_ang": 1.737, "bond_order": 0.46, "charge": -0.61, "hydrogen_bonds_accepted": 0, "angle_from_the_leaving_atom": 86}, {"atoms": "Si2–N3", "group": "NH(Si)", "length_ang": 1.76, "bond_order": 0.72, "charge": -1.16, "hydrogen_bonds_accepted": 0, "angle_from_the_leaving_atom": 81}, {"atoms": "Si2–N5", "group": "NH(Si)", "length_ang": 1.765, "bond_order": 0.72, "charge": -1.16, "hydrogen_bonds_accepted": 0, "angle_from_the_leaving_atom": 83}, {"atoms": "Si2–N9", "group": "NH₃", "length_ang": 1.922, "bond_order": 0.46, "charge": -0.76, "hydrogen_bonds_accepted": 0, "angle_from_the_leaving_atom": 176}, {"atoms": "Si2–O10", "group": "OH", "length_ang": 1.752, "bond_order": 0.58, "charge": -0.85, "hydrogen_bonds_accepted": 2, "angle_from_the_leaving_atom": 89}]}, {"point": "the products' complex", "molecules": "Si₃H₁₂N₃OF + SiH₅N + 2 H₂O", "free_energy_at_25_C_kJ_per_mol": {"ωB97M-V": 1.7, "PBE0-D3(BJ)": 5.6, "r²SCAN-D4": -1.3, "LC-ωPBE-D3(BJ)": 2.9, "ωB97M-V in C-PCM": 4.2}, "energy_without_thermal_terms_by_ωB97M-V_kJ_per_mol": -75.0, "centre": "Si2", "centre's_charge": 1.79, "centre's_neighbours": [{"atoms": "Si2–N7", "group": "NH₂(Si), which leaves", "length_ang": 3.961, "bond_order": 0, "charge": -1.02, "hydrogen_bonds_accepted": 1}, {"atoms": "Si2–F1", "group": "F", "length_ang": 1.743, "bond_order": 0.45, "charge": -0.63, "hydrogen_bonds_accepted": 0}, {"atoms": "Si2–N3", "group": "NH(Si)", "length_ang": 1.736, "bond_order": 0.75, "charge": -1.18, "hydrogen_bonds_accepted": 0}, {"atoms": "Si2–N5", "group": "NH(Si)", "length_ang": 1.735, "bond_order": 0.75, "charge": -1.18, "hydrogen_bonds_accepted": 0}, {"atoms": "Si2–N9", "group": "NH₃", "length_ang": 1.946, "bond_order": 0.46, "charge": -0.78, "hydrogen_bonds_accepted": 0}, {"atoms": "Si2–O10", "group": "OH", "length_ang": 1.698, "bond_order": 0.66, "charge": -0.88, "hydrogen_bonds_accepted": 1}]}], "barrier": {"at_25_C_kJ_per_mol": {"ωB97M-V": 74.6, "PBE0-D3(BJ)": 83.9, "r²SCAN-D4": 76.2, "LC-ωPBE-D3(BJ)": 78.9, "ωB97M-V in C-PCM": 79.2}, "range_over_the_methods_kJ_per_mol": 9.3, "that_range_as_percent_of_ωB97M-V's_barrier": 12, "by_ωB97M-V_it_runs": "from the separate reactants to saddle 3", "its_parts_by_ωB97M-V_kJ_per_mol": {"energy_in_a_vacuum": -11.6, "the_continuum": 9.5, "zero_point_energy": 15.6, "thermal_enthalpy": -4.2, "minus_T_times_entropy": 65.3}, "the_same_rise_by_the_structures'_B3LYP-D4_kJ_per_mol": 96.0}, "rates": [{"celsius": 25, "barrier_by_ωB97M-V_kJ_per_mol": 74.6, "log10_of_the_rate_per_second_with_1_mol_per_L_of_etchant": {"ωB97M-V": -0.3, "PBE0-D3(BJ)": -1.9, "r²SCAN-D4": -0.6, "LC-ωPBE-D3(BJ)": -1.0, "ωB97M-V in C-PCM": -1.1}, "log10_of_the_dilute_rate_constant_from_the_separate_reactants_by_ωB97M-V_L_per_mol_s": -0.3}, {"celsius": 80, "barrier_by_ωB97M-V_kJ_per_mol": 86.1, "log10_of_the_rate_per_second_with_1_mol_per_L_of_etchant": {"ωB97M-V": 0.1, "PBE0-D3(BJ)": -1.2, "r²SCAN-D4": -0.1, "LC-ωPBE-D3(BJ)": -0.5, "ωB97M-V in C-PCM": -0.6}}], "another_path": {"mechanism": "associative: the centre takes a new group, and the bond breaks afterwards", "points": ["the reactants' complex", "saddle 1", "intermediate 1", {"point": "saddle 5", "what": "Between the two ends of its descents, H13 moves from N9 to N3.", "unstable_mode_per_cm": "911i", "that_mode_mostly_changes": ["N9–H13", "N3–H13"], "free_energy_at_25_C_kJ_per_mol": {"ωB97M-V": 39.7, "PBE0-D3(BJ)": 37.3, "r²SCAN-D4": 26.9, "LC-ωPBE-D3(BJ)": 37.0, "ωB97M-V in C-PCM": 45.4}, "energy_without_thermal_terms_by_ωB97M-V_kJ_per_mol": -26.8, "centre": "Si2", "centre's_charge": 1.78, "centre's_neighbours": [{"atoms": "Si2–N7", "group": "NH(Si), which leaves", "length_ang": 1.734, "bond_order": 0.77, "charge": -1.17, "hydrogen_bonds_accepted": 0}, {"atoms": "Si2–F1", "group": "F", "length_ang": 1.778, "bond_order": 0.41, "charge": -0.62, "hydrogen_bonds_accepted": 0, "angle_from_the_leaving_atom": 88}, {"atoms": "Si2–N3", "group": "NH₂(Si)", "length_ang": 1.841, "bond_order": 0.56, "charge": -1.03, "hydrogen_bonds_accepted": 0, "angle_from_the_leaving_atom": 117}, {"atoms": "Si2–N5", "group": "NH(Si)", "length_ang": 1.732, "bond_order": 0.76, "charge": -1.17, "hydrogen_bonds_accepted": 0, "angle_from_the_leaving_atom": 126}, {"atoms": "Si2–O10", "group": "OH", "length_ang": 1.772, "bond_order": 0.55, "charge": -0.86, "hydrogen_bonds_accepted": 2, "angle_from_the_leaving_atom": 95}], "other_changing_bonds": [{"atoms": "N3–H13", "length_ang": 1.235, "bond_order": 0.49}, {"atoms": "N9–H13", "length_ang": 1.385, "bond_order": 0.36}]}, {"point": "intermediate 4", "what": "an adduct", "molecules": "Si₄H₁₄N₃OF + NH₃ + 2 H₂O", "free_energy_at_25_C_kJ_per_mol": {"ωB97M-V": 13.6, "PBE0-D3(BJ)": 17.8, "r²SCAN-D4": 7.5, "LC-ωPBE-D3(BJ)": 16.8, "ωB97M-V in C-PCM": 13.8}, "energy_without_thermal_terms_by_ωB97M-V_kJ_per_mol": -61.4, "note": "It's the same molecule as intermediate 2, but for its conformer and any protons away from the centre, with a like group named as the one that leaves. So no saddle need be crossed between them.", "centre": "Si2", "centre's_charge": 1.78, "centre's_neighbours": [{"atoms": "Si2–N7", "group": "NH(Si), which leaves", "length_ang": 1.735, "bond_order": 0.75, "charge": -1.18, "hydrogen_bonds_accepted": 0}, {"atoms": "Si2–F1", "group": "F", "length_ang": 1.732, "bond_order": 0.46, "charge": -0.62, "hydrogen_bonds_accepted": 0, "angle_from_the_leaving_atom": 91}, {"atoms": "Si2–N3", "group": "NH(Si)", "length_ang": 1.737, "bond_order": 0.75, "charge": -1.18, "hydrogen_bonds_accepted": 0, "angle_from_the_leaving_atom": 122}, {"atoms": "Si2–N5", "group": "NH₂(Si)", "length_ang": 2.025, "bond_order": 0.4, "charge": -0.94, "hydrogen_bonds_accepted": 0, "angle_from_the_leaving_atom": 90}, {"atoms": "Si2–O10", "group": "OH", "length_ang": 1.672, "bond_order": 0.69, "charge": -0.9, "hydrogen_bonds_accepted": 1, "angle_from_the_leaving_atom": 119}]}, {"point": "saddle 6", "what": "Between the two ends of its descents, Si2–N9 forms.", "unstable_mode_per_cm": "103i", "that_mode_mostly_changes": ["Si2–N9"], "free_energy_at_25_C_kJ_per_mol": {"ωB97M-V": 75.8, "PBE0-D3(BJ)": 87.3, "r²SCAN-D4": 78.3, "LC-ωPBE-D3(BJ)": 81.5, "ωB97M-V in C-PCM": 78.1}, "energy_without_thermal_terms_by_ωB97M-V_kJ_per_mol": 2.5, "centre": "Si2", "centre's_charge": 1.78, "centre's_neighbours": [{"atoms": "Si2–N7", "group": "NH(Si), which leaves", "length_ang": 1.758, "bond_order": 0.72, "charge": -1.17, "hydrogen_bonds_accepted": 0}, {"atoms": "Si2–F1", "group": "F", "length_ang": 1.716, "bond_order": 0.49, "charge": -0.63, "hydrogen_bonds_accepted": 0, "angle_from_the_leaving_atom": 91}, {"atoms": "Si2–N3", "group": "NH₂(Si)", "length_ang": 1.976, "bond_order": 0.45, "charge": -0.91, "hydrogen_bonds_accepted": 0, "angle_from_the_leaving_atom": 152}, {"atoms": "Si2–N5", "group": "NH(Si)", "length_ang": 1.761, "bond_order": 0.67, "charge": -1.18, "hydrogen_bonds_accepted": 0, "angle_from_the_leaving_atom": 111}, {"atoms": "Si2–N9", "group": "NH₃", "length_ang": 2.723, "bond_order": 0.13, "charge": -0.83, "hydrogen_bonds_accepted": 0, "angle_from_the_leaving_atom": 79}, {"atoms": "Si2–O10", "group": "OH", "length_ang": 1.727, "bond_order": 0.6, "charge": -0.89, "hydrogen_bonds_accepted": 1, "angle_from_the_leaving_atom": 92}]}, {"point": "intermediate 5", "what": "an adduct", "molecules": "Si₄H₁₇N₄OF + 2 H₂O", "free_energy_at_25_C_kJ_per_mol": {"ωB97M-V": 51.6, "PBE0-D3(BJ)": 56.7, "r²SCAN-D4": 52.6, "LC-ωPBE-D3(BJ)": 47.3, "ωB97M-V in C-PCM": 65.7}, "energy_without_thermal_terms_by_ωB97M-V_kJ_per_mol": -27.7, "note": "It's the same molecule as intermediate 3, but for its conformer and any protons away from the centre, with a like group named as the one that leaves. So no saddle need be crossed between them.", "centre": "Si2", "centre's_charge": 1.74, "centre's_neighbours": [{"atoms": "Si2–N7", "group": "NH(Si), which leaves", "length_ang": 1.801, "bond_order": 0.64, "charge": -1.18, "hydrogen_bonds_accepted": 0}, {"atoms": "Si2–F1", "group": "F", "length_ang": 1.774, "bond_order": 0.43, "charge": -0.61, "hydrogen_bonds_accepted": 1, "angle_from_the_leaving_atom": 88}, {"atoms": "Si2–N3", "group": "NH(Si)", "length_ang": 1.794, "bond_order": 0.64, "charge": -1.18, "hydrogen_bonds_accepted": 0, "angle_from_the_leaving_atom": 94}, {"atoms": "Si2–N5", "group": "NH₂(Si)", "length_ang": 2.025, "bond_order": 0.4, "charge": -0.92, "hydrogen_bonds_accepted": 0, "angle_from_the_leaving_atom": 91}, {"atoms": "Si2–N9", "group": "NH₃", "length_ang": 1.988, "bond_order": 0.43, "charge": -0.74, "hydrogen_bonds_accepted": 0, "angle_from_the_leaving_atom": 92}, {"atoms": "Si2–O10", "group": "OH", "length_ang": 1.761, "bond_order": 0.58, "charge": -0.89, "hydrogen_bonds_accepted": 1, "angle_from_the_leaving_atom": 176}]}, "intermediate 3", "saddle 4", "the products' complex"], "barrier_at_25_C_kJ_per_mol": {"ωB97M-V": 75.8, "PBE0-D3(BJ)": 87.3, "r²SCAN-D4": 78.3, "LC-ωPBE-D3(BJ)": 81.5, "ωB97M-V in C-PCM": 78.1}}, "net_reaction": {"about": "That bond's reaction with the neutral reagent, between separate molecules in the continuum with no explicit water, each at 1 mol/L but for water, which is pure. Against eight measured equilibria, ωB97M-V's net reactions are 28 kJ/mol (109%) too favourable for the four in which HF replaces a borate's OH, and 6 (47%) off on average for the rest.", "smiles": "F[Si](N[SiH3])(N[SiH3])N[SiH3] + N >> N[SiH3] + N[Si](F)(N[SiH3])N[SiH3]", "free_energy_at_25_C_kJ_per_mol": {"ωB97M-V": 8.3, "PBE0-D3(BJ)": 10.0, "r²SCAN-D4": 7.9, "LC-ωPBE-D3(BJ)": 11.6, "CCSD(T)": 9.3, "ωB97M-V in C-PCM": 8.8}, "energy_without_thermal_terms_by_ωB97M-V_kJ_per_mol": 18.1}, "other_saddles_or_held_points": {"about": "These are the structures' own B3LYP-D4 energies, with no thermal terms, above the reactants' complex. None is on the paths above.", "list": [{"between": ["the reactants' complex", "an adduct"], "is_a_saddle": true, "energy_kJ_per_mol": 28.6, "changing_bonds_ang": ["Si–N 2.75"]}, {"between": ["the products' complex", "an adduct"], "is_a_saddle": true, "energy_kJ_per_mol": 38.5, "changing_bonds_ang": ["Si–N 2.55"]}, {"between": ["an adduct", "an adduct"], "is_a_saddle": true, "energy_kJ_per_mol": 53.9, "changing_bonds_ang": ["N–H 1.10", "O–H 1.57", "O–H 1.21", "O–H 1.21"]}, {"between": ["an adduct", "an adduct"], "is_a_saddle": true, "energy_kJ_per_mol": 54.4, "changing_bonds_ang": ["N–H 1.10", "O–H 1.58", "O–H 1.22", "O–H 1.21"]}, {"between": ["an adduct", "an adduct"], "is_a_saddle": true, "energy_kJ_per_mol": 60.6, "changing_bonds_ang": ["N–H 1.30", "O–H 1.22"]}, {"between": ["an adduct", "an adduct"], "is_a_saddle": true, "energy_kJ_per_mol": 60.8, "changing_bonds_ang": ["N–H 1.29", "O–H 1.22", "O–H 1.94"]}]}, "starts_in_the_search": 9595, "series": ["SiF–NHSiH₃, with F or NHSiH₃ on the centre, in which what changes is the number of NHSiH₃ groups on the centre", "Si(NHSiH₃)₂F–NHSiH₃ with each etchant"], "structures_ang": {"the separate cluster": ["F 2.335 0.497 1.567", "Si 1.005 0.212 0.675", "N 0.763 -1.472 0.594", "Si -0.725 -2.318 0.884", "N 1.253 0.856 -0.883", "Si 0.947 0.055 -2.392", "N -0.323 0.971 1.425", "Si -1.495 1.994 0.653", "H 1.566 -2.056 0.354", "H -1.124 -2.294 2.315", "H -0.524 -3.727 0.468", "H -1.836 -1.725 0.099", "H 1.613 1.810 -0.951", "H 1.922 -1.033 -2.667", "H 1.054 1.072 -3.465", "H -0.410 -0.544 -2.410", "H -0.460 0.817 2.426", "H -0.924 3.302 0.241", "H -2.584 2.236 1.629", "H -2.053 1.347 -0.560"], "the reactants' complex": ["F -1.227 -0.698 -1.385", "Si -0.025 0.377 -1.094", "N -0.047 0.771 0.555", "Si -0.169 2.346 1.261", "N -0.328 1.740 -2.069", "Si 0.828 2.598 -3.038", "N 1.449 -0.365 -1.511", "Si 2.893 -0.413 -0.547", "N -0.093 -3.239 0.200", "O -0.080 -1.596 2.351", "O -2.448 -0.407 2.915", "O -3.580 -0.631 0.379", "H -0.008 -0.010 1.227", "H -1.498 2.975 1.042", "H 0.049 2.200 2.721", "H 0.852 3.270 0.705", "H -1.282 2.105 -2.088", "H 0.213 3.886 -3.437", "H 1.208 1.854 -4.268", "H 2.071 2.855 -2.270", "H 1.506 -0.835 -2.416", "H 2.762 -1.304 0.634", "H 3.248 0.939 -0.052", "H 3.984 -0.926 -1.410", "H -0.059 -2.258 1.581", "H -3.181 -0.546 1.277", "H -0.383 -4.204 0.372", "H -1.590 -0.888 2.804", "H 0.626 -1.856 2.959", "H -2.949 -0.924 3.564", "H -2.819 -0.688 -0.221", "H -0.744 -2.848 -0.486", "H 0.821 -3.281 -0.257"], "saddle 1": ["F 1.226 0.146 2.041", "Si 0.564 0.707 0.591", "N 0.913 2.389 0.686", "Si -0.168 3.634 1.192", "N -1.047 0.288 0.991", "Si -1.585 -0.490 2.439", "N 1.621 -0.269 -0.377", "Si 3.155 -0.890 0.173", "N -0.799 -0.838 -3.104", "O -0.419 1.202 -1.403", "O 0.104 -2.797 -0.412", "O -2.614 -2.466 -0.838", "H 1.900 2.644 0.648", "H -1.378 3.683 0.331", "H 0.548 4.932 1.097", "H -0.646 3.473 2.593", "H -1.761 0.473 0.291", "H -1.292 0.305 3.659", "H -3.057 -0.648 2.326", "H -0.986 -1.836 2.631", "H 1.582 -0.107 -1.382", "H 3.876 -1.375 -1.030", "H 3.994 0.137 0.843", "H 2.977 -2.024 1.112", "H -1.649 -2.541 -0.646", "H 0.050 -1.391 -3.242", "H -1.496 -1.465 -2.694", "H -1.137 -0.577 -4.033", "H 0.097 1.886 -1.855", "H 0.238 -3.145 0.482", "H 0.578 -1.934 -0.413", "H -0.553 0.445 -2.078", "H -2.836 -1.550 -0.618"], "intermediate 1": ["F 0.979 -1.577 -0.518", "Si 0.553 0.010 0.198", "N 0.671 0.674 -1.442", "Si 1.478 -0.111 -2.759", "N -0.966 -0.698 0.682", "Si -1.471 -2.321 0.440", "N 1.992 -0.126 1.179", "Si 3.085 -1.451 1.246", "N -2.214 0.834 -1.956", "O 0.067 1.580 0.913", "O -2.391 2.493 0.301", "O -0.504 1.423 3.583", "H -1.179 0.659 -1.890", "H 2.850 -0.596 -2.457", "H 0.695 -1.248 -3.304", "H 1.604 0.898 -3.848", "H -1.604 -0.109 1.212", "H -0.603 -3.346 1.080", "H -2.822 -2.453 1.056", "H -1.613 -2.701 -0.992", "H 2.159 0.619 1.852", "H 3.816 -1.708 -0.022", "H 2.464 -2.739 1.658", "H 4.110 -1.119 2.277", "H -2.726 -0.052 -1.918", "H -2.472 1.437 -1.139", "H -2.434 1.315 -2.834", "H 0.723 2.285 0.814", "H -0.187 0.551 3.859", "H -1.483 2.194 0.584", "H -0.284 1.470 2.618", "H 0.692 1.693 -1.492", "H -2.982 2.222 1.019"], "saddle 2": ["F -2.205 0.171 1.257", "Si -0.790 0.023 0.178", "N -1.349 -1.584 -0.202", "Si -2.730 -2.373 0.457", "N 0.210 0.372 1.563", "Si -0.325 0.651 3.175", "N 0.695 -0.104 -0.974", "Si 0.500 -0.050 -2.713", "N 2.025 -2.204 -0.158", "O -1.410 1.333 -0.728", "O 2.618 2.280 -0.405", "O 0.205 3.521 -0.855", "H -0.821 -2.137 -0.872", "H -4.025 -1.713 0.141", "H -2.679 -2.563 1.931", "H -2.778 -3.733 -0.154", "H 1.217 0.414 1.429", "H -1.193 1.849 3.333", "H -1.045 -0.498 3.787", "H 0.895 0.888 3.999", "H 1.393 -1.223 -0.572", "H -0.700 -0.821 -3.113", "H 1.687 -0.673 -3.358", "H 0.388 1.337 -3.226", "H 1.810 -2.373 0.829", "H 3.034 -2.052 -0.244", "H 1.783 -3.047 -0.686", "H -0.411 2.746 -0.808", "H -2.271 1.633 -0.402", "H 1.787 2.789 -0.572", "H 3.158 2.421 -1.196", "H 1.375 0.630 -0.726", "H -0.049 4.090 -0.113"], "intermediate 2": ["F -1.322 -0.834 1.243", "Si 0.152 -0.431 0.429", "N 0.592 0.641 1.720", "Si -0.319 0.926 3.157", "N 0.607 -2.107 0.417", "Si -0.346 -3.415 1.016", "N 1.855 0.046 -0.559", "Si 1.819 -0.268 -2.328", "N -3.226 -0.444 -1.345", "O -0.640 0.204 -0.901", "O 2.099 2.971 -0.387", "O -0.536 2.894 -1.144", "H 1.464 1.161 1.658", "H -0.530 -0.292 3.983", "H -1.657 1.526 2.909", "H 0.458 1.895 3.977", "H -3.361 -1.454 -1.261", "H -1.658 -3.557 0.330", "H 0.427 -4.662 0.764", "H -0.616 -3.348 2.476", "H 2.658 -0.412 -0.113", "H 1.078 -1.512 -2.606", "H 3.226 -0.433 -2.769", "H 1.230 0.903 -3.001", "H -3.857 -0.009 -0.667", "H -3.564 -0.178 -2.272", "H -1.615 -0.045 -1.026", "H -1.114 3.256 -0.456", "H -0.616 1.907 -1.054", "H 2.617 3.336 -1.120", "H 1.512 -2.381 0.043", "H 2.026 1.064 -0.436", "H 1.155 3.050 -0.677"], "saddle 3": ["F -0.320 1.785 1.658", "Si -0.234 0.746 0.289", "N -1.725 -0.018 0.831", "Si -2.614 0.406 2.242", "N -0.800 1.786 -1.003", "Si -2.433 1.962 -1.501", "N 0.166 -0.827 -0.872", "Si 0.562 -0.446 -2.588", "N 0.757 -1.075 2.197", "O 1.459 1.015 0.223", "O 2.415 -2.801 -0.225", "O 3.702 -0.388 -0.283", "H -2.053 -0.866 0.376", "H -1.883 0.193 3.521", "H -3.813 -0.478 2.277", "H -3.099 1.810 2.249", "H -0.134 2.451 -1.393", "H -3.346 2.514 -0.461", "H -2.456 2.908 -2.651", "H -3.033 0.681 -1.958", "H 0.922 -1.390 -0.448", "H -0.699 -0.205 -3.312", "H 1.484 0.700 -2.657", "H 1.226 -1.649 -3.144", "H 0.336 -2.000 2.095", "H 0.412 -0.695 3.079", "H 1.763 -1.215 2.306", "H -0.635 -1.467 -0.877", "H 1.740 1.670 0.877", "H 2.462 -3.129 0.685", "H 2.983 -1.992 -0.232", "H 4.008 -0.140 -1.168", "H 2.882 0.151 -0.129"], "intermediate 3": ["F -1.943 -1.287 0.430", "Si -0.452 -0.449 0.093", "N 1.082 0.451 -0.164", "Si 2.272 0.269 -1.382", "N -0.723 -0.744 -1.662", "Si -1.942 -1.718 -2.360", "N -1.566 1.240 0.024", "Si -0.803 2.659 -0.765", "N 0.450 -2.206 0.319", "O -0.285 -0.192 1.851", "O 0.259 2.209 3.020", "O 2.057 -1.072 2.924", "H 1.446 0.895 0.677", "H 3.453 1.099 -1.023", "H 1.795 0.707 -2.724", "H 2.749 -1.135 -1.565", "H -0.267 -0.115 -2.319", "H -3.344 -1.242 -2.158", "H -1.724 -1.757 -3.834", "H -1.905 -3.121 -1.865", "H -1.845 1.481 0.982", "H 0.217 3.235 0.127", "H -0.282 2.277 -2.088", "H -1.885 3.661 -0.957", "H 1.177 -2.174 1.040", "H -0.209 -2.940 0.591", "H -2.440 0.997 -0.454", "H 0.894 -2.516 -0.549", "H -1.024 -0.573 2.345", "H 0.064 1.340 2.588", "H 0.768 1.979 3.810", "H 2.747 -0.555 2.483", "H 1.209 -0.706 2.568"], "saddle 4": ["F -1.174 -1.178 1.179", "Si -0.548 -0.294 -0.179", "N 0.726 -1.503 -0.288", "Si 0.959 -2.859 0.733", "N -1.558 1.055 0.346", "Si -2.631 1.062 1.687", "N 1.162 0.762 1.515", "Si 1.081 2.494 1.623", "N -1.803 -1.162 -1.348", "O 0.215 0.619 -1.464", "O 2.925 1.110 -1.459", "O 0.209 -0.834 -3.794", "H 1.473 -1.318 -0.952", "H 2.170 -3.580 0.246", "H -0.170 -3.828 0.708", "H 1.203 -2.527 2.165", "H -1.490 1.938 -0.154", "H -3.730 0.063 1.581", "H -1.978 0.845 3.006", "H -3.267 2.409 1.734", "H 2.027 0.362 1.155", "H -0.050 2.855 2.508", "H 2.320 3.101 2.187", "H 0.881 3.085 0.280", "H -1.386 -1.351 -2.267", "H -2.643 -0.597 -1.506", "H 0.904 0.253 2.361", "H -2.116 -2.061 -0.969", "H -0.182 1.474 -1.677", "H 1.957 0.919 -1.430", "H 3.314 0.483 -0.832", "H 0.886 -1.521 -3.706", "H 0.316 -0.273 -2.989"], "the products' complex": ["F 1.312 0.085 -2.121", "Si -0.057 -0.002 -1.046", "N 0.078 -1.733 -1.017", "Si 1.344 -2.680 -1.702", "N 0.755 1.048 0.071", "Si 2.382 1.605 -0.041", "N -0.531 -1.223 2.692", "Si 0.922 -2.157 2.491", "N -1.610 -0.077 0.125", "O -1.065 0.702 -2.218", "O -1.969 3.243 -1.709", "O -2.474 2.683 0.927", "H -0.605 -2.265 -0.481", "H 1.406 -2.614 -3.186", "H 2.694 -2.330 -1.188", "H 1.078 -4.097 -1.332", "H 0.289 1.276 0.946", "H 2.662 2.377 1.201", "H 3.389 0.516 -0.126", "H 2.620 2.515 -1.193", "H -1.317 -1.708 3.131", "H 0.589 -3.365 1.700", "H 1.530 -2.616 3.773", "H 1.924 -1.327 1.787", "H -1.983 0.854 0.372", "H -1.345 -0.538 1.019", "H -0.419 -0.318 3.155", "H -2.384 -0.610 -0.282", "H -0.626 0.805 -3.075", "H -1.627 2.340 -1.925", "H -1.209 3.833 -1.827", "H -2.332 2.988 -0.003", "H -3.423 2.792 1.084"], "saddle 5": ["F 0.889 -1.566 -0.507", "Si 0.503 -0.012 0.266", "N 0.493 0.683 -1.439", "Si 1.421 -0.112 -2.734", "N -0.986 -0.717 0.798", "Si -1.563 -2.307 0.476", "N 2.030 -0.099 1.084", "Si 3.129 -1.429 1.118", "N -2.048 0.752 -2.070", "O 0.049 1.553 0.962", "O -2.436 2.541 0.375", "O -0.557 1.445 3.642", "H -0.697 0.687 -1.770", "H 2.779 -0.493 -2.299", "H 0.663 -1.274 -3.241", "H 1.536 0.892 -3.823", "H -1.611 -0.120 1.335", "H -0.707 -3.388 1.029", "H -2.897 -2.421 1.128", "H -1.757 -2.592 -0.971", "H 2.243 0.659 1.729", "H 3.769 -1.720 -0.190", "H 2.521 -2.696 1.604", "H 4.214 -1.066 2.072", "H -2.491 -0.170 -2.084", "H -2.480 1.308 -1.321", "H -2.243 1.207 -2.964", "H 0.707 2.257 0.876", "H -0.299 0.555 3.925", "H -1.539 2.197 0.613", "H -0.330 1.472 2.681", "H 0.697 1.688 -1.416", "H -3.003 2.283 1.117"], "intermediate 4": ["F -0.162 1.962 -0.009", "Si -0.537 0.272 0.047", "N -1.949 0.551 -0.925", "Si -2.428 2.067 -1.595", "N -0.948 -1.711 0.087", "Si -0.479 -2.614 -1.393", "N -0.577 0.322 1.781", "Si -0.314 1.717 2.760", "N 2.266 1.667 -2.126", "O 0.888 -0.173 -0.706", "O 0.805 -2.935 2.119", "O 2.711 -1.425 0.846", "H -2.578 -0.222 -1.132", "H -2.752 3.103 -0.579", "H -1.419 2.652 -2.517", "H -3.665 1.817 -2.385", "H 0.638 -2.564 2.998", "H -0.730 -1.790 -2.590", "H -1.332 -3.827 -1.452", "H 0.933 -3.016 -1.270", "H -1.937 -1.860 0.319", "H -0.457 1.283 4.178", "H -1.297 2.807 2.527", "H 1.042 2.307 2.610", "H 3.101 -0.747 1.417", "H 2.733 2.353 -1.528", "H 2.069 -0.935 0.266", "H 1.632 2.193 -2.732", "H 1.393 0.546 -1.214", "H 1.553 -2.399 1.754", "H -0.423 -2.133 0.878", "H 2.987 1.266 -2.731", "H -0.766 -0.533 2.298"], "saddle 6": ["F 0.929 -0.355 -2.097", "Si 0.090 -0.278 -0.602", "N 1.197 1.333 -0.311", "Si 0.319 2.894 -0.499", "N -1.301 0.540 -1.306", "Si -1.725 0.568 -2.970", "N -0.146 -2.020 -0.611", "Si -0.696 -2.957 0.711", "N 2.488 -1.133 0.365", "O -0.393 -0.168 1.052", "O -2.911 0.363 1.844", "O 1.602 0.955 2.658", "H 1.990 1.295 -0.960", "H 0.013 3.123 -1.921", "H 1.267 3.941 -0.038", "H -0.864 2.903 0.377", "H -2.074 0.709 -0.665", "H -3.082 1.167 -3.094", "H -0.792 1.386 -3.789", "H -1.774 -0.779 -3.608", "H 0.089 -2.521 -1.464", "H 0.199 -2.943 1.903", "H -0.765 -4.375 0.251", "H -2.058 -2.604 1.200", "H 3.322 -0.594 0.614", "H 2.246 -1.696 1.181", "H 2.766 -1.788 -0.366", "H 0.264 0.133 1.710", "H 2.219 0.359 3.110", "H -1.982 0.158 1.559", "H 1.314 1.584 3.338", "H 1.617 1.290 0.629", "H -3.368 -0.490 1.798"], "intermediate 5": ["F -0.673 1.692 0.793", "Si -0.240 0.056 0.261", "N 0.135 -1.611 -0.287", "Si 1.627 -2.454 -0.286", "N -0.896 0.641 -1.563", "Si -0.478 -0.438 -2.933", "N 1.409 0.679 -0.106", "Si 2.056 2.211 0.292", "N 0.247 -0.308 2.154", "O -1.889 -0.426 0.646", "O -3.454 -2.201 -0.650", "O -0.790 3.010 3.175", "H -0.669 -2.238 -0.283", "H 2.602 -1.893 -1.263", "H 2.331 -2.457 1.031", "H 1.372 -3.871 -0.659", "H -1.914 0.762 -1.513", "H -1.274 -1.675 -2.846", "H 0.976 -0.667 -2.964", "H -0.868 0.287 -4.171", "H 1.254 -0.446 2.268", "H 1.989 2.490 1.753", "H 3.493 2.233 -0.105", "H 1.418 3.380 -0.384", "H -0.215 -1.158 2.485", "H 1.941 0.184 -0.819", "H -2.436 0.314 0.941", "H -0.022 0.443 2.795", "H -2.862 -1.540 -0.203", "H -3.028 -2.371 -1.503", "H -0.754 2.557 2.307", "H -0.522 1.582 -1.727", "H 0.134 3.232 3.364"]}, "run_times": ["search by a learned potential (OrbMol-v2) plus a model of solvation (33 atoms): 881 s on 32 vCPUs (AMD EPYC).", "convergence of saddles, with the descents to their ends, by B3LYP-D4 in C-PCM water, in PySCF, 12 runs (33 atoms): 372 to 1,212 s each on 16 vCPUs (AMD EPYC, Intel Xeon).", "relaxation of the lowest candidates by B3LYP-D4 in C-PCM water, in PySCF, 7 runs (33 atoms): 215 to 698 s each on 16 vCPUs (AMD EPYC, Intel Xeon).", "vibrations by B3LYP-D4 in C-PCM water, in PySCF, 13 runs (33 atoms): 859 to 1,151 s each on 32 vCPUs (AMD EPYC, Intel Xeon).", "def2-TZVPD single points in PySCF, in four functionals in SMD water, and in ωB97M-V also in C-PCM and a vacuum, 17 runs (33 atoms): 511 to 981 s each on 8 vCPUs (AMD EPYC, Intel Xeon).", "search by a learned potential (OrbMol-v2) plus a model of solvation, 3 runs (13 to 20 atoms): 206 to 248 s each on 16 vCPUs (AMD EPYC, Intel Xeon).", "relaxation of the lowest candidates by B3LYP-D4 in C-PCM water, in PySCF, 2 runs (17 to 20 atoms): 163 to 279 s each on 8 vCPUs (AMD EPYC).", "vibrations by B3LYP-D4 in C-PCM water, in PySCF, 2 runs (17 to 20 atoms): 279 to 304 s each on 16 vCPUs (AMD EPYC).", "relaxation of the lowest candidates by B3LYP-D4 in C-PCM water, in PySCF, 3 runs (4 to 13 atoms): 19 to 99 s each on 4 vCPUs (AMD EPYC, Intel Xeon).", "vibrations by B3LYP-D4 in C-PCM water, in PySCF, 3 runs (4 to 13 atoms): 12 to 175 s each on 4 vCPUs (AMD EPYC).", "search by a learned potential (OrbMol-v2) plus a model of solvation, 2 runs (4 to 7 atoms): 14 to 22 s each on 4 vCPUs (AMD EPYC).", "def2-TZVPD single points in PySCF, in four functionals in SMD water, and in ωB97M-V also in C-PCM and a vacuum, 5 runs (4 to 20 atoms): 14 to 386 s each on 4 vCPUs (AMD EPYC)."]}